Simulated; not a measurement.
{"formula": "Nb2O2(SO4)3", "space_group": "Pna2_1", "property": "point defect", "of": {"defect": "interstitial Li"}, "method": {"name": "HSE06 supercell at one k-point, with the atoms held where r²SCAN left them after a search in PBEsol, and corrected for its size", "program": "VASP 6.6.1, with our DFT code for the band gap and the permittivities, and pydefect 0.10.1 for the correction"}, "notes": ["Charges from +1 to −1 were calculated, in a supercell of 76 atoms whose images lie 8.7 Å apart. There, at one mean-value k-point, away from Γ, VASP relaxed seven defect structures with PBEsol, and then, with r²SCAN, the best at each charge that the defect held. A relaxation stops, often at its first step in the second functional, once it is predicted to gain under 4 meV more in the first or 8 meV in the second, and that gain is counted. One that runs out of steps may have up to 50 meV left. The size correction (after Kumagai and Oba) uses a static permittivity of 5.2 to 10.8 by axis.", "Only its likeliest places were calculated, so a lower one may have been missed.", "The remaining notes are on the crystal's structure and ground state.", "In a wide-gap oxide of Ti, V, Nb, Ta, Mo or W, the gap in r²SCAN is typically 0 to 15% below the measured edge of absorption, by our tests."], "caution": "Some of these results are doubtful; see the notes after them.", "values": {"stable_charges": null, "transition_levels": null}, "structure": {"cell": {"a": 9.964, "b": 11.889, "c": 8.686}, "sites": [["Nb", "4a", 0.0646, 0.1242, 0], ["Nb", "4a", 0.1193, 0.6205, 0.0459], ["S", "4a", 0.0542, 0.1392, 0.4323], ["S", "4a", 0.1675, 0.496, 0.6546], ["S", "4a", 0.2413, 0.3562, 0.1101], ["O", "4a", 0.0074, 0.0389, 0.5185], ["O", "4a", 0.0386, 0.7667, 0.9661], ["O", "4a", 0.0533, 0.4615, 0.5463], ["O", "4a", 0.0581, 0.1161, 0.2694], ["O", "4a", 0.0691, 0.1312, 0.8069], ["O", "4a", 0.1141, 0.5739, 0.7689], ["O", "4a", 0.1234, 0.6497, 0.2348], ["O", "4a", 0.1282, 0.8218, 0.5386], ["O", "4a", 0.137, 0.281, 0.0421], ["O", "4a", 0.1869, 0.1733, 0.4917], ["O", "4a", 0.2121, 0.4693, 0.0445], ["O", "4a", 0.2368, 0.3996, 0.7109], ["O", "4a", 0.2425, 0.3546, 0.2736], ["O", "4a", 0.2459, 0.0627, 0.0427]], "relaxed_in": "r²SCAN", "starting_structure": "a measured one from the Crystallography Open Database"}, "ground_state": {"method": "r²SCAN", "program": "our DFT code", "energy_above_hull_meV_per_atom": 0, "magnetic_order": "none"}, "notes_on_the_results": {"notes": ["VASP then ran HSE06 on two of the defect's structures and on the perfect cell, with the atoms held. Those are the states that were stable in r²SCAN or might become so, and the hybrid hasn't tested any other charge. The valence-band top is the perfect cell's highest level, moved by r²SCAN's step from its k-point to the true top, and the gap of 4.7 eV is HSE06's by our DFT code.", "Its levels in HSE06 aren't settled, since not every run finished soundly.", "Counting from the valence-band top, the study from r²SCAN's energies, in the same gap, has (+1/0) at 3.87 eV.", "These further numbers aren't settled. HSE06 has only a state at a charge of +1, and so no level."], "on_the_method": {"known_error": "This sort of defect wasn't checked systematically, but donors' levels deeper than 0.1 eV were 0.3 eV from measured ones on average, and anion vacancies' 0.5 eV."}}, "run_times": {"this_property": ["Our DFT code, r²SCAN single point (76 atoms, 12 k-points): 90 s on 4 vCPUs (Intel Xeon Platinum 8124M).", "Our DFT code, HSE06 single point with band energies (76 atoms, 4 k-points, bands at 3 k-points): 6.2 min on 32 vCPUs (Intel Xeon).", "Our DFT code, r²SCAN single point with band energies (76 atoms, 24 k-points, bands at 4 k-points): 94 s on 4 vCPUs (Intel Xeon 6975P-C).", "Our DFT code, r²SCAN DFPT Γ-point phonons, permittivity and Born charges with their ground state (76 atoms, 12 k-points, further k-points of its own for the field's response): 11 min on 16 vCPUs (Intel Xeon 6975P-C).", "pydefect, finite-size charge corrections, 8 runs: 2 s each on 4 vCPUs, summing to 16 s.", "Its runs, timed or not, include those on the perfect crystal, and the semilocal search for the defect's structures."]}}